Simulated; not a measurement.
{"formula": "Sr3SeS2", "space_group": "Immm", "property": "relaxed structure and formation energy", "method": {"name": "r²SCAN+rVV10", "program": "dft"}, "notes": ["A learned potential took the relaxation's first steps, and DFT finished it. No distortion of lower symmetry was looked for, except any that an order of spins or orbitals brings, so the crystal may be unstable against one.", "The hull is built from a list of measured and predicted phases of these elements, in the same method. Most of those were relaxed by a learned potential and then loosely by DFT, which in a few left the potential's cell as it was.", "A label such as Sr1 counts that element's sites, in the structure's order.", "The formation energy is relative to fcc Sr (ferromagnetic in r²SCAN+rVV10, unlike the real metal; the moments lower that metal by about 8 meV per Sr atom), trigonal Se and orthorhombic S₈.", "The gap in r²SCAN+rVV10 is typically 20 to 30% too narrow, by our tests."], "caution": "Some of these results are doubtful; see the notes after them.", "structure": {"cell": {"a": 4.304, "b": 6.098, "c": 12.926}, "sites": [["Sr", "2a", 0, 0, 0], ["Sr", "4i", 0, 0, 0.3279], ["Se", "2d", 0.5, 0, 0.5], ["S", "4j", 0.5, 0, 0.166]], "relaxed_in": "r²SCAN+rVV10", "before_relaxation": {"source": "a calculated one from the Alexandria database", "space_group": "Immm", "cell": {"a": 4.339, "b": 6.152, "c": 13.038}, "sites": [["Sr", "2a", 0, 0, 0], ["Sr", "4i", 0, 0, 0.3275], ["Se", "2d", 0.5, 0, 0.5], ["S", "4j", 0.5, 0, 0.1661]]}}, "values": {"formation_energy_eV_per_atom": -2.448, "energy_above_hull_meV_per_atom": 7, "cohesive_energy_eV_per_atom": 4.9, "band_gap_eV": 2.7, "gap_is_direct": false, "least_direct_gap_eV": 3.14, "density_g_per_cm3": 3.97, "volume_Å3_per_atom": 28.27, "magnetic_order": "none", "dimensions_of_bonding": 3, "is_polar": false, "nearest_neighbours_Å": {"Sr–S": 3.0, "Sr–Se": 3.05}, "neighbours": {"Sr1": "4 S at 3.04 Å and 2 Se at 3.05 Å [SrS₄Se₂ octahedron]", "Sr2": "4 S (2 at 3.00 and 2 at 3.05 Å) and 2 Se at 3.10 Å [SrS₄Se₂ octahedron]", "Se": "6 Sr (2 at 3.05 and 4 at 3.10 Å)", "S": "6 Sr (2 at 3.00, 2 at 3.04 and 2 at 3.05 Å)"}, "lowest_mixture_of_other_formulas": [{"formula": "SrS", "space_group": "Fm-3m", "share_of_atoms": 0.667, "formation_energy_eV_per_atom": -2.489, "structure_is_from": "the Materials Project"}, {"formula": "SrSe", "space_group": "Fm-3m", "share_of_atoms": 0.333, "formation_energy_eV_per_atom": -2.388, "structure_is_from": "the Materials Project"}], "energy_above_that_mixture_meV_per_atom": 7}, "notes_on_the_results": {"notes": ["Through its 2 Se and 4 S, each Sr shares edges with 12 Sr, and corners with 6 Sr (Sr–S/Se–Sr 177 to 180°).", "Another structure of this formula, one from OQMD in space group P-3m1, lies 2 meV per atom below the crystal, which counts as a tie, and has nearly the same volume.", "No moments survive from a start with parallel spins.", "The band gap is indirect, from Γ to the zone-boundary point k = (0.5, 0, 0.5). The least direct gap lies at the zone-boundary point k = (0, 0, 1). Here k is in the reciprocal axes of the conventional cell."], "on_the_method": {"known_error": "On compounds with a large volume per atom in our tests, it missed measured formation enthalpies by 0.06 eV per atom and volumes by 1.7% on average. Its competing phases and elements may have used any of our builds. Put on one zero, their energies agreed within 0.13 meV per atom in nine of ten, but about one magnetic run in fifty ended in another state."}}, "run_times": {"relaxation_and_ground_state": ["The learned potential PET-MAD, first guess at the structure, which DFT may not use (6 atoms): 22 s on 4 vCPUs (Intel Xeon).", "r²SCAN+rVV10 single point, 2 runs (6 atoms): 9 s (48 k-points, spin-polarised) and 11 s (240 k-points) on 4 vCPUs (AMD EPYC).", "r²SCAN+rVV10 relaxation (6 atoms, 48 k-points, 5 steps): 13 s on 4 vCPUs (AMD EPYC).", "r²SCAN+rVV10 single point with band energies, 2 runs (6 atoms, 72 k-points): 9 s (bands at 32 k-points) and 12 s (bands at 78 k-points) on 4 vCPUs (AMD EPYC).", "Together these used 5.1 vCPU-minutes."]}}